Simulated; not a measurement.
{"subject": "A step of wet etching: the Si–O bond of Si(NH₂)(OH)₂–OSiH₃, attacked in water by H₂PO₄⁻, with 3 further water molecules", "context": "The cluster is a free molecule that stands for one site of silicon oxynitride, with no lattice to hold it. The etchant is met in hot phosphoric acid. Clusters and etchants are crossed systematically, so this needn't be a workable etch, and one step's rate isn't a film's etch rate.", "cluster_smiles": "N[Si:1](O)(O)[O:2][SiH3]", "etchant_smiles": "[O-:3]P(O)(O)=O", "numbered_atoms": "1 is the centre, 2 leaves it, and 3 or an atom like it attacks. Protons on N, O, S and halogens are free to move, so the names are of the starting forms.", "total_charge": -1, "method": {"search": "A learned potential (OrbMol-v2), with a correction for the solvent that we fitted to DFT, searched at random for the complexes, intermediates and saddles, with protons passing directly or by way of the other molecules. It kept only paths on which the named etchant breaks the named bond, though a water may bind the centre too, and which leave the cluster's other bonds whole. So an attack by another of the molecules, on another bond or on a capping group may be faster. Most of that search ran on a quicker network that we taught to copy the potential, which then refined the lowest. All structures are closed shells, so no path by way of radicals, or of the solid's own electrons and holes, was searched.", "structures_and_vibrations": "B3LYP-D4 in PySCF, in a C-PCM continuum of water with SMD's radii (but at least 2 Å for metals), then converged the lowest candidates, followed each saddle downhill to both its ends by relaxations in short steps, and gave the vibrations, by differences of its forces. Its basis is def2-SVP on H to F, and def2-TZVP on heavier atoms without the main groups' f functions, with diffuse functions on N, chalcogens and halogens. Every structure, vibration and energy here is from DFT or beyond. ", "energies": "Final energies are single points by PySCF, in the def2-TZVPD basis with density fitting, in SMD's continuum of water at 25 °C, with SMD18's radii for Br and I and at least 2 Å for each metal. Elements past Kr have def2's scalar-relativistic core potentials, and there is no other relativity, no spin–orbit coupling and no counterpoise correction. The second continuum is C-PCM, with 1.2 times the van der Waals radii (1.32 Å for H, and at least 2.4 Å for metals) and no surface tensions. The values in a vacuum are on the same structures. There most ions with two or more negative charges don't bind their last electrons, which only the basis holds in. CCSD(T) is a composite estimate of its basis limit in a vacuum, with ωB97M-V's solvation energy added: Hartree–Fock in quadruple zeta, MP2's correlation extrapolated from triple and quadruple zeta (both by PySCF), and Psi4's DLPNO-CCSD(T) less its local MP2 in triple zeta, with its normal cut-offs, but for a tight one on pairs and looser ones on triples. The bases are jun-cc-pV(n+d)Z for H, B to F and Al to Cl, cc-pwCVnZ for the d block, and aug-cc-pwCVnZ less its highest diffuse shell for the heavier p block, with core potentials from Cu on. The d block's outer cores and the heavier p block's d shells are correlated, and other cores are frozen. On 14 small reactions of ours, the local approximation was 0.014 eV (0.6% of their mean size) from canonical CCSD(T) on average, and at most 0.04 eV (3%), and bound every complex a little too weakly.", "charges_and_bond_orders": "Charges, Wiberg's bond orders (both in intrinsic atomic orbitals) and frontier levels are ωB97M-V's in SMD. Atoms are numbered by their lines in that point's own structure, and angles are in degrees.", "free_energies": "A free energy adds to each method's energy the zero-point and thermal terms of a rigid rotor and harmonic oscillator, with Grimme's free-rotor entropy for soft modes, at 1 mol/L. Each state is the lowest arrangement that was found for it, with no symmetry number or entropy of conformers, so values are for one bond. Changes of conformer and of hydrogen bonds, the moves of protons away from an intermediate's centre or within the reactants' and products' complexes, and a metal's uptake of water are all taken to be fast.", "barriers_and_rates": "The barrier is the largest rise in free energy along the path, from the separate reactants, their complex, or any intermediate that is reached before that rise's top. B3LYP-D4, with estimated thermal terms, judges which minima off the path are so reached. But where such a minimum seemed deep enough to raise the barrier, and its way in lay within about 30 kJ/mol of that top, ωB97M-V at 25 °C settles it for all methods. Every method's barrier is along the path that is lowest by ωB97M-V, which needn't be its own lowest. Rates are Eyring's, with no tunnelling or recrossing. The continuum is that of pure water at 25 °C at every temperature, which is a rough stand-in for a hot or concentrated bath, and its own entropy is counted in the energy. Bringing molecules together costs a gas's entropy here, so a barrier from the separate reactants probably grows too fast with temperature, by roughly 15 kJ/mol in 100 K, and these rates give no reliable activation energy."}, "known_errors": "These calculations missed their check against measurements, in every method. On 31 measured rates of molecules in water, ωB97M-V's barriers are 13 kJ/mol (17%) off on average, which is over a hundredfold in rate. It orders 49 of 53 clearly different pairs of molecules' rates rightly, but its differences are about as far off as the measured ones are large. Against 19 etch rates of Si, Ge and their compounds, each taken as one site's barrier, it's 27 kJ/mol (30%) off, and orders only 16 of 21 clear pairs rightly, so it doesn't predict selectivities. Its 22 activation energies are 30 kJ/mol (51%) too low on average. No molecule tested an oxidation, fluoride's attack on Si, or any bond of Si or Ge but Si–O, and nothing tested HfO₂, ZrO₂, a low-k film or any III–V compound but AlN. For Si–O bonds, ωB97M-V's barriers are 13 kJ/mol (19%) too high on average for four methylsiloxanes with H₃O⁺ and OH⁻, but 30 (30%) too low against six etch rates of silica. In our own tests, three new searches in place of the one, with an earlier and less thorough way of following them up, moved 102 barriers by 4 kJ/mol (6%) on average, 13 of them by over 10, and by at most 26. Converging and vibrating the structures again in a triple-zeta basis on every atom moved 21 smaller cases' barriers by 1.2 kJ/mol (1.4%) on average, and by at most 4. The forces leave out the grid's response. Adding it, on a finer grid, moved 34 structures' free energies by 0.3 kJ/mol on average (0.4% of a typical barrier), and by at most 3.", "separate_reactants": {"about": "The zero of every level is the cluster alone at 1 mol/L, and the etchant together with its waters at 1 mol/L, each in the continuum.", "cluster": {"centre": "Si2", "centre's_charge": 1.91, "centre's_neighbours": [{"atoms": "Si2–O5", "group": "O(Si), which leaves", "length_ang": 1.635, "bond_order": 0.7, "charge": -1.03, "hydrogen_bonds_accepted": 0}, {"atoms": "Si2–N1", "group": "NH₂", "length_ang": 1.692, "bond_order": 0.83, "charge": -1.07, "hydrogen_bonds_accepted": 0, "angle_from_the_leaving_atom": 117}, {"atoms": "Si2–O3", "group": "OH", "length_ang": 1.646, "bond_order": 0.73, "charge": -0.92, "hydrogen_bonds_accepted": 0, "angle_from_the_leaving_atom": 103}, {"atoms": "Si2–O4", "group": "OH", "length_ang": 1.642, "bond_order": 0.74, "charge": -0.92, "hydrogen_bonds_accepted": 0, "angle_from_the_leaving_atom": 107}], "highest_filled_eV": -10.074, "lowest_empty_eV": 0.682}, "etchant_with_its_waters": {"molecules": "H₂PO₄⁻ + 3 H₂O", "highest_filled_eV": -10.132}}, "mechanism": "associative: the centre takes a new group, and the bond breaks afterwards", "lowest_path_found": [{"point": "the reactants' complex", "molecules": "Si₂H₇NO₃ + H₂PO₄⁻ + 3 H₂O", "free_energy_at_25_C_kJ_per_mol": {"ωB97M-V": 15.5, "PBE0-D3(BJ)": 2.4, "r²SCAN-D4": 1.2, "LC-ωPBE-D3(BJ)": 10.3, "ωB97M-V in C-PCM": 17.9}, "energy_without_thermal_terms_by_ωB97M-V_kJ_per_mol": -57.1, "centre": "Si2", "centre's_charge": 1.88, "centre's_neighbours": [{"atoms": "Si2–O5", "group": "O(Si), which leaves", "length_ang": 1.629, "bond_order": 0.72, "charge": -1.01, "hydrogen_bonds_accepted": 0}, {"atoms": "Si2–N1", "group": "NH₃", "length_ang": 1.835, "bond_order": 0.52, "charge": -0.82, "hydrogen_bonds_accepted": 0, "angle_from_the_leaving_atom": 104}, {"atoms": "Si2–O3", "group": "OH", "length_ang": 1.629, "bond_order": 0.78, "charge": -0.94, "hydrogen_bonds_accepted": 0, "angle_from_the_leaving_atom": 106}, {"atoms": "Si2–O4", "group": "O", "length_ang": 1.576, "bond_order": 0.98, "charge": -1.07, "hydrogen_bonds_accepted": 2, "angle_from_the_leaving_atom": 116}]}, {"point": "saddle 1", "what": "Between the two ends of its descents, Si2–O7 forms and H17 moves from O10 to O3.", "unstable_mode_per_cm": "381i", "that_mode_mostly_changes": ["O10–H17", "O3–H17"], "free_energy_at_25_C_kJ_per_mol": {"ωB97M-V": 29.5, "PBE0-D3(BJ)": 23.7, "r²SCAN-D4": 14.6, "LC-ωPBE-D3(BJ)": 25.0, "ωB97M-V in C-PCM": 36.2}, "energy_without_thermal_terms_by_ωB97M-V_kJ_per_mol": -37.0, "centre": "Si2", "centre's_charge": 1.89, "centre's_neighbours": [{"atoms": "Si2–O5", "group": "O(Si), which leaves", "length_ang": 1.619, "bond_order": 0.74, "charge": -1.01, "hydrogen_bonds_accepted": 0}, {"atoms": "Si2–N1", "group": "NH₃", "length_ang": 1.86, "bond_order": 0.51, "charge": -0.78, "hydrogen_bonds_accepted": 0, "angle_from_the_leaving_atom": 99}, {"atoms": "Si2–O3", "group": "OH", "length_ang": 1.597, "bond_order": 0.88, "charge": -0.96, "hydrogen_bonds_accepted": 1, "angle_from_the_leaving_atom": 119}, {"atoms": "Si2–O4", "group": "OH", "length_ang": 1.628, "bond_order": 0.77, "charge": -0.91, "hydrogen_bonds_accepted": 1, "angle_from_the_leaving_atom": 115}, {"atoms": "Si2–O7", "group": "O(P)", "length_ang": 2.67, "bond_order": 0.1, "charge": -1.04, "hydrogen_bonds_accepted": 1, "angle_from_the_leaving_atom": 77}], "other_changing_bonds": [{"atoms": "O3–H17", "length_ang": 1.14, "bond_order": 0.48}, {"atoms": "O10–H17", "length_ang": 1.282, "bond_order": 0.35}]}, {"point": "intermediate 1", "what": "an adduct", "molecules": "Si₂H₉PNO₇⁻ + 3 H₂O", "free_energy_at_25_C_kJ_per_mol": {"ωB97M-V": -34.6, "PBE0-D3(BJ)": -36.7, "r²SCAN-D4": -41.2, "LC-ωPBE-D3(BJ)": -38.5, "ωB97M-V in C-PCM": -33.2}, "energy_without_thermal_terms_by_ωB97M-V_kJ_per_mol": -110.7, "centre": "Si2", "centre's_charge": 1.85, "centre's_neighbours": [{"atoms": "Si2–O5", "group": "O(Si), which leaves", "length_ang": 1.669, "bond_order": 0.65, "charge": -1.03, "hydrogen_bonds_accepted": 0}, {"atoms": "Si2–N1", "group": "NH₃", "length_ang": 1.979, "bond_order": 0.41, "charge": -0.76, "hydrogen_bonds_accepted": 0, "angle_from_the_leaving_atom": 86}, {"atoms": "Si2–O3", "group": "OH", "length_ang": 1.658, "bond_order": 0.74, "charge": -0.94, "hydrogen_bonds_accepted": 0, "angle_from_the_leaving_atom": 118}, {"atoms": "Si2–O4", "group": "OH", "length_ang": 1.664, "bond_order": 0.73, "charge": -0.94, "hydrogen_bonds_accepted": 0, "angle_from_the_leaving_atom": 120}, {"atoms": "Si2–O7", "group": "O(P)", "length_ang": 1.78, "bond_order": 0.53, "charge": -0.99, "hydrogen_bonds_accepted": 0, "angle_from_the_leaving_atom": 91}], "imaginary_modes_counted_as_real_per_cm": ["8i"]}, {"point": "saddle 2", "what": "Between the two ends of its descents, Si2–O5 breaks and H23 moves from O10 to O5.", "unstable_mode_per_cm": "116i", "that_mode_mostly_changes": ["Si2–O5"], "free_energy_at_25_C_kJ_per_mol": {"ωB97M-V": 39.8, "PBE0-D3(BJ)": 35.8, "r²SCAN-D4": 28.8, "LC-ωPBE-D3(BJ)": 35.7, "ωB97M-V in C-PCM": 44.7}, "energy_without_thermal_terms_by_ωB97M-V_kJ_per_mol": -35.4, "centre": "Si2", "centre's_charge": 1.88, "centre's_neighbours": [{"atoms": "Si2–O5", "group": "OH(Si), which leaves", "length_ang": 2.213, "bond_order": 0.24, "charge": -0.88, "hydrogen_bonds_accepted": 0}, {"atoms": "Si2–N1", "group": "NH₃", "length_ang": 1.873, "bond_order": 0.5, "charge": -0.78, "hydrogen_bonds_accepted": 0, "angle_from_the_leaving_atom": 177}, {"atoms": "Si2–O3", "group": "OH", "length_ang": 1.624, "bond_order": 0.78, "charge": -0.93, "hydrogen_bonds_accepted": 0, "angle_from_the_leaving_atom": 87}, {"atoms": "Si2–O4", "group": "OH", "length_ang": 1.636, "bond_order": 0.77, "charge": -0.9, "hydrogen_bonds_accepted": 0, "angle_from_the_leaving_atom": 86}, {"atoms": "Si2–O11", "group": "O(P)", "length_ang": 1.632, "bond_order": 0.72, "charge": -1.0, "hydrogen_bonds_accepted": 0, "angle_from_the_leaving_atom": 84}], "other_changing_bonds": [{"atoms": "O5–H23", "length_ang": 1.038, "bond_order": 0.63}, {"atoms": "O10–H23", "length_ang": 1.493, "bond_order": 0.2}]}, {"point": "the products' complex", "molecules": "SiH₅PNO₆⁻ + SiH₄O + 3 H₂O", "free_energy_at_25_C_kJ_per_mol": {"ωB97M-V": 30.8, "PBE0-D3(BJ)": 17.9, "r²SCAN-D4": 14.5, "LC-ωPBE-D3(BJ)": 23.6, "ωB97M-V in C-PCM": 39.7}, "energy_without_thermal_terms_by_ωB97M-V_kJ_per_mol": -37.2, "centre": "Si2", "centre's_charge": 1.93, "centre's_neighbours": [{"atoms": "Si2–O5", "group": "OH(Si), which leaves", "length_ang": 3.582, "bond_order": 0, "charge": -0.92, "hydrogen_bonds_accepted": 1}, {"atoms": "Si2–N1", "group": "NH₃", "length_ang": 1.825, "bond_order": 0.55, "charge": -0.81, "hydrogen_bonds_accepted": 0}, {"atoms": "Si2–O3", "group": "OH", "length_ang": 1.608, "bond_order": 0.83, "charge": -0.93, "hydrogen_bonds_accepted": 0}, {"atoms": "Si2–O4", "group": "OH", "length_ang": 1.607, "bond_order": 0.82, "charge": -0.93, "hydrogen_bonds_accepted": 0}, {"atoms": "Si2–O11", "group": "O(P)", "length_ang": 1.614, "bond_order": 0.77, "charge": -1.0, "hydrogen_bonds_accepted": 0}]}], "another_path": {"mechanism": "associative: the centre takes a new group, and the bond breaks afterwards", "points": ["the reactants' complex", "saddle 1", "intermediate 1", {"point": "saddle 3", "what": "Between the two ends of its descents, H17 moves from O3 to O10.", "unstable_mode_per_cm": "168i", "that_mode_mostly_changes": ["O3–H17"], "free_energy_at_25_C_kJ_per_mol": {"ωB97M-V": 37.4, "PBE0-D3(BJ)": 32.1, "r²SCAN-D4": 24.6, "LC-ωPBE-D3(BJ)": 32.0, "ωB97M-V in C-PCM": 38.6}, "energy_without_thermal_terms_by_ωB97M-V_kJ_per_mol": -30.2, "centre": "Si2", "centre's_charge": 1.82, "centre's_neighbours": [{"atoms": "Si2–O5", "group": "O(Si), which leaves", "length_ang": 1.67, "bond_order": 0.66, "charge": -1.03, "hydrogen_bonds_accepted": 0}, {"atoms": "Si2–N1", "group": "NH₃", "length_ang": 1.993, "bond_order": 0.4, "charge": -0.76, "hydrogen_bonds_accepted": 0, "angle_from_the_leaving_atom": 86}, {"atoms": "Si2–O3", "group": "O", "length_ang": 1.603, "bond_order": 0.91, "charge": -1.06, "hydrogen_bonds_accepted": 2, "angle_from_the_leaving_atom": 121}, {"atoms": "Si2–O4", "group": "OH", "length_ang": 1.681, "bond_order": 0.68, "charge": -0.9, "hydrogen_bonds_accepted": 1, "angle_from_the_leaving_atom": 117}, {"atoms": "Si2–O7", "group": "O(P)", "length_ang": 1.867, "bond_order": 0.44, "charge": -0.98, "hydrogen_bonds_accepted": 0, "angle_from_the_leaving_atom": 88}], "other_changing_bonds": [{"atoms": "O3–H17", "length_ang": 4.525, "bond_order": 0}]}, {"point": "intermediate 2", "what": "an adduct", "molecules": "Si₂H₉PNO₇⁻ + 3 H₂O", "free_energy_at_25_C_kJ_per_mol": {"ωB97M-V": 33.1, "PBE0-D3(BJ)": 29.3, "r²SCAN-D4": 21.9, "LC-ωPBE-D3(BJ)": 28.8, "ωB97M-V in C-PCM": 33.5}, "energy_without_thermal_terms_by_ωB97M-V_kJ_per_mol": -33.5, "centre": "Si2", "centre's_charge": 1.82, "centre's_neighbours": [{"atoms": "Si2–O5", "group": "O(Si), which leaves", "length_ang": 1.67, "bond_order": 0.66, "charge": -1.03, "hydrogen_bonds_accepted": 0}, {"atoms": "Si2–N1", "group": "NH₃", "length_ang": 1.991, "bond_order": 0.4, "charge": -0.76, "hydrogen_bonds_accepted": 0, "angle_from_the_leaving_atom": 86}, {"atoms": "Si2–O3", "group": "O", "length_ang": 1.601, "bond_order": 0.91, "charge": -1.06, "hydrogen_bonds_accepted": 2, "angle_from_the_leaving_atom": 121}, {"atoms": "Si2–O4", "group": "OH", "length_ang": 1.682, "bond_order": 0.68, "charge": -0.9, "hydrogen_bonds_accepted": 1, "angle_from_the_leaving_atom": 117}, {"atoms": "Si2–O7", "group": "O(P)", "length_ang": 1.871, "bond_order": 0.43, "charge": -0.98, "hydrogen_bonds_accepted": 0, "angle_from_the_leaving_atom": 88}]}, {"point": "saddle 4", "what": "Between the two ends of its descents, Si2–O5 breaks and H23 moves from O10 to O5.", "unstable_mode_per_cm": "251i", "that_mode_mostly_changes": ["O10–H23", "O5–H23"], "free_energy_at_25_C_kJ_per_mol": {"ωB97M-V": 49.1, "PBE0-D3(BJ)": 41.9, "r²SCAN-D4": 35.3, "LC-ωPBE-D3(BJ)": 39.7, "ωB97M-V in C-PCM": 53.3}, "energy_without_thermal_terms_by_ωB97M-V_kJ_per_mol": -12.1, "centre": "Si2", "centre's_charge": 1.82, "centre's_neighbours": [{"atoms": "Si2–O5", "group": "OH(Si), which leaves", "length_ang": 1.97, "bond_order": 0.37, "charge": -0.89, "hydrogen_bonds_accepted": 0}, {"atoms": "Si2–N1", "group": "NH₃", "length_ang": 1.942, "bond_order": 0.44, "charge": -0.76, "hydrogen_bonds_accepted": 0, "angle_from_the_leaving_atom": 172}, {"atoms": "Si2–O3", "group": "O", "length_ang": 1.596, "bond_order": 0.9, "charge": -1.04, "hydrogen_bonds_accepted": 3, "angle_from_the_leaving_atom": 92}, {"atoms": "Si2–O4", "group": "OH", "length_ang": 1.662, "bond_order": 0.73, "charge": -0.91, "hydrogen_bonds_accepted": 0, "angle_from_the_leaving_atom": 88}, {"atoms": "Si2–O11", "group": "O(P)", "length_ang": 1.682, "bond_order": 0.64, "charge": -0.99, "hydrogen_bonds_accepted": 0, "angle_from_the_leaving_atom": 89}], "other_changing_bonds": [{"atoms": "O5–H23", "length_ang": 1.118, "bond_order": 0.5}, {"atoms": "O10–H23", "length_ang": 1.311, "bond_order": 0.32}]}, "the products' complex"]}, "net_reaction": {"about": "That bond's reaction with the neutral reagent, between separate molecules in the continuum with no explicit water, each at 1 mol/L but for water, which is pure. The form of N[Si](O)(O)OP(=O)(O)O that is used has NH₃(Si) and O(P) in place of the named form's NH₂(Si) and OH(P), since none was found that is clearly lower by ωB97M-V. Against eight measured equilibria, ωB97M-V's net reactions are 28 kJ/mol (109%) too favourable for the four in which HF replaces a borate's OH, and 6 (47%) off on average for the rest.", "smiles": "N[Si](O)(O)O[SiH3] + O=P(O)(O)O >> N[Si](O)(O)OP(=O)(O)O + O[SiH3]", "free_energy_at_25_C_kJ_per_mol": {"ωB97M-V": 0.4, "PBE0-D3(BJ)": -4.2, "r²SCAN-D4": -4.4, "LC-ωPBE-D3(BJ)": -3.6, "CCSD(T)": 0.9, "ωB97M-V in C-PCM": 10.0}, "energy_without_thermal_terms_by_ωB97M-V_kJ_per_mol": -13.8}, "starts_in_the_search": 10373, "series": ["Si–OSiH₃, with OH or NH₂ on the centre, in which what changes is the number of NH₂ groups on the centre", "Si(NH₂)(OH)₂–OSiH₃ with each etchant"], "structures_ang": {"the separate cluster": ["N 1.015 1.491 1.122", "Si -0.299 0.729 0.376", "O -1.072 -0.232 1.466", "O -1.220 1.950 -0.220", "O 0.027 -0.289 -0.861", "Si 0.320 -1.846 -1.307", "H 1.499 2.260 0.663", "H 1.644 0.965 1.724", "H -1.303 0.148 2.327", "H -1.840 1.751 -0.938", "H -0.870 -2.689 -1.037", "H 0.619 -1.855 -2.758", "H 1.481 -2.383 -0.555"], "the reactants' complex": ["N -0.064 0.674 1.259", "Si 1.128 -0.570 0.626", "O 1.143 -1.735 1.765", "O 0.652 -0.949 -0.828", "O 2.572 0.178 0.720", "Si 3.726 1.024 -0.097", "O -2.440 -0.703 0.751", "P -2.812 -1.166 -0.649", "O -1.627 -2.068 -1.221", "O -2.870 0.114 -1.621", "O -4.104 -1.903 -0.798", "O 0.113 2.997 -0.454", "O -1.336 -2.614 2.293", "O -0.410 0.992 -2.238", "H 0.056 0.891 2.254", "H -0.007 1.573 0.733", "H 0.263 -2.141 2.000", "H -0.697 -1.667 -1.055", "H 4.058 0.339 -1.369", "H 4.928 1.098 0.764", "H 3.233 2.392 -0.388", "H -1.032 0.292 1.123", "H -1.977 0.491 -1.865", "H 1.041 3.272 -0.516", "H -0.024 2.391 -1.221", "H -1.835 -1.929 1.769", "H -1.592 -2.467 3.216", "H -0.171 0.951 -3.176", "H 0.085 0.243 -1.780"], "saddle 1": ["N -0.888 0.228 2.909", "Si -0.509 0.366 1.094", "O -1.084 -1.036 0.588", "O 1.103 0.563 1.211", "O -1.347 1.711 0.760", "Si -1.979 2.592 -0.493", "O -0.006 0.764 -1.498", "P -0.137 -0.428 -2.450", "O -0.513 -0.096 -3.868", "O -1.089 -1.467 -1.794", "O 1.325 -1.130 -2.542", "O 2.302 -1.757 -0.088", "O 0.352 -3.321 1.148", "O 2.114 2.033 -0.754", "H -0.415 -0.574 3.345", "H -0.598 1.061 3.438", "H -1.116 -1.261 -0.529", "H 1.706 -2.447 0.287", "H -0.948 3.407 -1.168", "H -2.947 3.517 0.152", "H -2.721 1.743 -1.449", "H -1.893 0.102 3.085", "H 1.690 -1.379 -1.648", "H 2.052 -0.958 0.416", "H 1.567 1.157 0.553", "H 1.353 1.577 -1.230", "H -0.038 -4.052 0.644", "H -0.256 -2.556 1.002", "H 2.921 1.641 -1.121"], "intermediate 1": ["N -1.399 -1.723 2.575", "Si -0.897 -0.851 0.870", "O -2.229 -1.596 0.222", "O 0.549 -1.659 1.024", "O -1.128 0.597 1.666", "Si -1.049 2.173 1.204", "O -0.447 -0.003 -0.629", "P 0.517 -0.237 -1.846", "O 1.010 1.225 -2.263", "O -0.243 -0.776 -3.031", "O 1.697 -1.074 -1.378", "O 3.768 -0.073 0.001", "O -2.789 -1.315 -2.457", "O 2.805 2.372 -0.669", "H -1.392 -2.744 2.504", "H -0.757 -1.473 3.333", "H -3.310 -0.519 -2.640", "H 3.009 -0.484 -0.497", "H -1.963 2.471 0.075", "H 0.330 2.575 0.840", "H -1.473 2.977 2.377", "H -2.337 -1.450 2.878", "H 1.135 -1.548 0.240", "H 3.628 -0.328 0.926", "H 3.228 1.550 -0.309", "H -1.858 -1.087 -2.738", "H -2.415 -1.437 -0.735", "H 2.352 2.776 0.088", "H 1.658 1.661 -1.633"], "saddle 2": ["N 2.645 0.238 1.447", "Si 1.514 0.317 -0.043", "O 1.141 -1.264 -0.043", "O 2.697 0.855 -1.036", "O 0.187 0.507 -1.804", "Si 0.048 -0.572 -3.068", "O -1.261 2.952 1.524", "P -1.098 1.587 0.917", "O -1.464 0.424 1.839", "O -1.735 1.440 -0.481", "O 0.508 1.415 0.625", "O -1.372 -1.896 0.473", "O 0.597 -0.451 3.362", "O -3.156 -0.683 -1.328", "H 2.065 -0.026 2.272", "H 3.096 1.134 1.663", "H 0.184 -1.553 0.055", "H 2.443 1.125 -1.930", "H -0.813 0.025 -4.116", "H -0.530 -1.863 -2.632", "H 1.418 -0.785 -3.585", "H 3.392 -0.458 1.355", "H -0.671 0.918 -1.388", "H -1.999 -1.686 -0.254", "H -1.469 -1.103 1.067", "H -0.190 -0.108 2.859", "H 0.607 0.055 4.187", "H -4.053 -0.685 -0.964", "H -2.731 0.142 -0.972"], "the products' complex": ["N 2.151 0.353 1.907", "Si 1.252 0.386 0.319", "O 2.198 1.273 -0.634", "O 1.134 -1.144 -0.158", "O -1.020 0.443 -2.450", "Si -0.809 -1.042 -3.134", "O -2.190 2.076 1.759", "P -1.730 0.837 1.039", "O -1.721 -0.424 1.912", "O -2.390 0.594 -0.314", "O -0.138 1.123 0.678", "O -0.838 -2.609 0.741", "O 0.266 -0.694 3.660", "O 0.919 2.304 -2.693", "H 1.527 -0.050 2.661", "H 2.432 1.290 2.222", "H 1.777 1.719 -1.432", "H 0.393 -1.750 0.161", "H -1.581 -1.137 -4.402", "H -1.271 -2.114 -2.218", "H 0.627 -1.235 -3.453", "H 3.006 -0.217 1.877", "H -1.567 0.516 -1.583", "H -1.414 -2.847 -0.001", "H -1.287 -1.832 1.189", "H -0.538 -0.573 3.077", "H 0.106 -0.134 4.435", "H 0.134 1.699 -2.660", "H 0.571 3.190 -2.507"], "saddle 3": ["N -0.870 0.882 2.305", "Si 0.170 0.459 0.658", "O -0.050 -1.117 0.854", "O -0.968 1.401 -0.144", "O 1.444 1.250 1.395", "Si 2.948 1.697 0.906", "O 1.231 0.325 -0.872", "P 1.193 0.210 -2.397", "O 2.322 0.873 -3.097", "O -0.207 0.916 -2.815", "O 1.042 -1.293 -2.811", "O 0.414 -2.810 -0.925", "O -3.591 0.379 0.201", "O -2.499 -1.955 1.306", "H -0.920 1.886 2.498", "H -1.832 0.538 2.255", "H -0.799 0.366 -3.355", "H 1.186 -3.330 -0.654", "H 3.793 0.536 0.535", "H 3.578 2.371 2.070", "H 2.910 2.662 -0.219", "H -0.440 0.443 3.123", "H 0.777 -1.959 -2.035", "H 0.253 -2.101 -0.158", "H -0.863 1.421 -1.113", "H -1.546 -1.660 1.141", "H -3.315 -0.486 0.584", "H -2.735 0.824 0.029", "H -2.627 -2.728 0.736"], "intermediate 2": ["N -0.873 0.897 2.315", "Si 0.151 0.463 0.664", "O -0.069 -1.111 0.860", "O -0.991 1.406 -0.134", "O 1.433 1.255 1.384", "Si 2.936 1.697 0.886", "O 1.199 0.323 -0.880", "P 1.192 0.186 -2.398", "O 2.227 0.944 -3.145", "O -0.295 0.692 -2.779", "O 1.253 -1.340 -2.772", "O 0.335 -2.827 -0.940", "O -3.601 0.322 0.235", "O -2.484 -1.968 1.401", "H -0.912 1.902 2.507", "H -1.839 0.562 2.273", "H -0.443 0.862 -3.724", "H 1.021 -3.431 -0.620", "H 3.774 0.533 0.510", "H 3.575 2.370 2.045", "H 2.892 2.660 -0.241", "H -0.441 0.455 3.130", "H 0.874 -1.982 -2.047", "H 0.197 -2.120 -0.181", "H -0.901 1.423 -1.103", "H -1.539 -1.663 1.205", "H -3.311 -0.527 0.641", "H -2.754 0.780 0.052", "H -2.609 -2.763 0.861"], "saddle 4": ["N 1.248 -1.668 1.468", "Si -0.091 -0.965 0.249", "O 0.845 0.167 -0.375", "O -0.244 -2.509 -0.345", "O -1.605 -0.439 -0.896", "Si -1.431 0.238 -2.414", "O -1.702 1.741 2.260", "P -2.294 0.290 1.996", "O -2.908 -0.212 3.252", "O -3.193 0.319 0.753", "O -1.031 -0.591 1.593", "O 2.478 -0.388 -2.423", "O 3.113 0.999 0.794", "O -0.063 2.539 0.371", "H 1.608 -0.938 2.090", "H 2.056 -2.046 0.963", "H 3.354 -0.142 -2.093", "H -0.951 -2.635 -0.992", "H -2.767 0.194 -3.055", "H -0.474 -0.586 -3.182", "H -0.976 1.644 -2.347", "H 0.890 -2.421 2.064", "H -2.439 -0.086 -0.241", "H -1.114 2.098 1.517", "H 1.861 -0.186 -1.667", "H 3.760 0.291 0.661", "H 2.279 0.663 0.363", "H 0.305 1.672 0.014", "H -0.513 2.956 -0.379"]}, "run_times": ["search by a learned potential (OrbMol-v2) plus a model of solvation (29 atoms): 1,064 s on 32 vCPUs (AMD EPYC).", "convergence of saddles, with the descents to their ends, by B3LYP-D4 in C-PCM water, in PySCF, 5 runs (29 atoms): 949 to 1,503 s each on 16 vCPUs (AMD EPYC, Intel Xeon).", "relaxation of the lowest candidates by B3LYP-D4 in C-PCM water, in PySCF, 5 runs (29 atoms): 87 to 1,588 s each on 16 vCPUs (AMD EPYC, Intel Xeon).", "vibrations by B3LYP-D4 in C-PCM water, in PySCF, 8 runs (29 atoms): 625 to 1,170 s each on 32 vCPUs (AMD EPYC, Intel Xeon).", "def2-TZVPD single points in PySCF, in four functionals in SMD water, and in ωB97M-V also in C-PCM and a vacuum, 10 runs (29 atoms): 652 to 1,484 s each on 8 vCPUs (AMD EPYC, Intel Xeon).", "search by a learned potential (OrbMol-v2) plus a model of solvation, 3 runs (13 to 16 atoms): 108 to 438 s each on 16 vCPUs (AMD EPYC).", "relaxation of the lowest candidates by B3LYP-D4 in C-PCM water, in PySCF, 4 runs (6 to 16 atoms): 17 to 199 s each on 4 vCPUs (AMD EPYC).", "vibrations by B3LYP-D4 in C-PCM water, in PySCF, 3 runs (6 to 13 atoms): 21 to 245 s each on 4 vCPUs (AMD EPYC).", "vibrations by B3LYP-D4 in C-PCM water, in PySCF, 2 runs (15 to 16 atoms): 188 to 207 s each on 16 vCPUs (AMD EPYC).", "search by a learned potential (OrbMol-v2) plus a model of solvation, 2 runs (6 to 8 atoms): 18 to 161 s each on 4 vCPUs (AMD EPYC).", "relaxation of the lowest candidates by B3LYP-D4 in C-PCM water, in PySCF (15 atoms): 156 s on 8 vCPUs (AMD EPYC).", "def2-TZVPD single points in PySCF, in four functionals in SMD water, and in ωB97M-V also in C-PCM and a vacuum, 5 runs (6 to 16 atoms): 39 to 317 s each on 4 vCPUs (AMD EPYC)."]}